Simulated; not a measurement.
{"formula": "Na2S", "space_group": "Fm-3m", "property": "relaxed structure and ground state", "method": {"name": "vdW-DF2", "program": "VASP 6.6.1", "in_general": "The crystal is relaxed with density functional theory in VASP, a plane-wave PAW code, using vdW-DF2, a nonlocal van der Waals functional, with spin. DFT starts from a learned potential's guess (PET-MAD or PET-OMat) where that lies near the starting structure, and from the starting structure too where the guess goes far. A few collinear magnetic orders are tried wherever a moment survives, and the relaxation keeps the starting symmetry unless such an order lowers it. All this is at 0 K, for perfectly ordered crystals, without zero-point energy, spin–orbit coupling or a Hubbard U. VASP gives the energies, forces and stresses, and our own optimiser moves the atoms and the cell, with the stress corrected for the finite cutoff."}, "structure": {"cell": {"a": 6.585}, "sites": [["Na", "8c", 0.25, 0.25, 0.25], ["S", "4a", 0, 0, 0]], "relaxed_in": "vdW-DF2", "starting_structure": "a measured one from the Crystallography Open Database", "before_relaxation": {"space_group": "Fm-3m", "cell": {"a": 6.547}, "sites": [["Na", "8c", 0.25, 0.25, 0.25], ["S", "4a", 0, 0, 0]]}}, "values": {"volume_Å3_per_atom": 23.79, "density_g_per_cm3": 1.82, "formation_energy_eV_per_atom": -1.303, "band_gap_eV": 2.33, "least_direct_gap_eV": 2.33, "magnetic_order": "none"}, "measured": ["Measured at an unlisted temperature: a = 6.547 Å (Bonneau et al., Inorganic Chemistry 31, 2127, 1992; COD 4344366). The relaxed volume is 1.8% larger."], "notes_on_the_results": {"notes": ["Relaxed Na₂S: space group Fm-3m, 3 atoms in the primitive cell, 23.79 Å³ per atom, 1.82 g/cm³", "Neighbours: Na has 4 S at 2.85 Å [NaS₄ tetrahedron]. S has 8 Na at 2.85 Å [SNa₈ cube]. The shortest Na–Na distance is 3.29 Å.", "Formation energy: −1.303 eV per atom, from bcc Na (space group Im-3m) and orthorhombic S₈ (space group Fddd).", "Magnetism: no moments survive from a start with parallel spins.", "Band gap (vdW-DF2): 2.33 eV, direct, at Γ."]}, "run_times": {"this_calculation": ["VASP, vdW-DF2 single point, 2 runs (3 atoms): 7 s (4×4×4 k-mesh, spin-polarised, light settings) and 14 s (7×7×7 k-mesh) on 16 vCPUs (AMD EPYC).", "The learned potential PET-OMat, finite-difference Hessian to precondition DFT's relaxation (3 atoms): 12 s on 4 vCPUs (AMD EPYC).", "VASP, vdW-DF2 relaxation (3 atoms, 4×4×4 k-mesh, 4 steps): 32 s on 16 vCPUs (Intel Xeon).", "VASP, vdW-DF2 single point with band energies (3 atoms, 5×5×5 k-mesh, bands at 56 k-points): 87 s on 16 vCPUs (AMD EPYC).", "Together these used 38 vCPU-minutes."]}}